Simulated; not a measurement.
{"material": "amorphous SiO₂/largely crystalline HfO₂ with an oxide layer of 75% Ga and 25% Al", "family": "dipole layers between amorphous silica and largely crystalline hafnia", "design": {"dopant": "Al", "codopant": "Ga", "share": 75}, "added_cations_1e14_per_cm2": {"Al": 1.81, "Ga": 5.44}, "method": "Learned potentials made this structure. NEP89 quenched the two films, and PET-MAD relaxed them, and then, with every mass set to 25 u, melted the middle of the stack at 5000 K, held it at 3200 K for 4.5 ps, cooled it to 1400 K in 9 ps and then to 100 K, and relaxed it. r²SCAN at 500 eV (PAW, Γ point, dipole correction) then relaxed it for up to 12 steps, towards 0.12 eV/Å. Atoms tagged 0 stayed where the potentials put them, and those tagged 2 moved as one body. The undoped stacks' and crystalline oxides' values were calculated beforehand in the DFT code, with the same PAW files. A threshold shift is the vacuum step of a blank, which is the same stack with a layer of HfO₂, less this stack's.", "check_against_measurements": "This method missed its check: for six elements, differences between mean shifts were 0.32 V off, where 0.25 was allowed and predicting no change gives 0.44. That supports a large change's direction, and not its size. The other quantities are unchecked. Measured with Al alone, in other stacks: +40 mV for each 10¹⁴/cm² (Suarez-Segovia et al., IEEE Electron Device Letters), and +0.12 V for 0.56 nm of its oxide (Zheng et al., IEEE Transactions on Electron Devices, 2022). No measured shift was compared for Ga.", "limits": "There is no silicon channel, gate metal or fixed charge, and the layer was put at the interface by hand. The potentials have no explicit long-range electrostatics. PET-MAD's energies favour large dipoles more than r²SCAN's do, so it probably exaggerates differences between layers. The slab's free faces can set its gap. The melt's height is fixed by an assumed volume for each oxide, which the added thickness mostly repeats.", "note": "This is one small glass. Its step scatters from glass to glass by 0.6 to 1.2 V, depending on the layer, so only the mean of many is a prediction. A state's shares are as the DFT code divides it among the atoms, and another division would give other shares.", "zero_of_the_shifts": "The blank only adds HfO₂ to HfO₂, which should shift nothing, yet its vacuum step lies 0.26 ± 0.05 V from that of the stack with no layer, for an unknown cause. So the zero of these shifts is unsure by about that much, and those from the blank were mostly more negative than the measured ones.", "threshold_shift_of_all_cells_V": {"mean": 0.098, "standard_error": 0.073, "cells": 128, "mean_from_the_stack_with_no_layer": 0.363}, "r2SCAN": {"vacuum_step_hafnia_less_silica_eV": -1.239, "slab_gap_eV": 4.361, "highest_filled_state_shares": {"Si": 0.0, "O": 0.95, "Hf": 0.05, "Ga": 0.0, "Al": 0.0}, "lowest_empty_state_shares": {"Si": 0.04, "O": 0.55, "Hf": 0.1, "Ga": 0.28, "Al": 0.02}, "threshold_shift_V": -0.627, "largest_force_left_eV_per_angstrom": 0.112, "dopants": {"Al": {"effective_coordination_number": 4.75, "oxygen_bond_angstrom": 1.853, "share_of_its_oxygens_on_Si": 0.4, "share_of_its_oxygens_on_Hf": 0.7}, "Ga": {"effective_coordination_number": 3.84, "oxygen_bond_angstrom": 1.853, "share_of_its_oxygens_on_Si": 0.45, "share_of_its_oxygens_on_Hf": 0.45}}, "Si_O_Si_bridges": 42, "oxygens_on_one_Si": 12, "O_O_bonds": 0}, "structure_from_the_learned_potentials": {"cell_angstrom": [10.5, 10.5, 29.0], "elements": "Si O O O O Si O Si O O O O O O O O Si O O O O Si Si O Si Si Si Si O O O O O O O O O Si O O O Si Si O O O Si O Si Si Si Si O O Si O O O O O O O Si Si O O Si Si O Si O O O O O O O Hf O O O O O O Hf Hf Hf Hf Hf Hf Hf O O Hf Hf Hf Hf Hf Hf Hf Hf Hf Hf O O O O O Hf O O O Hf O O Hf O O O O O O O O O O O O O Hf O O Hf O O O O O Hf O O O O O O Ga Ga O Ga O O Ga O Al Ga O O O O O Al O O Ga", "tags": "00000110011001011111111110001000100000011011111001110100100101001111111022111212111212111222212111111221221221112122111222122212221122221112211211111111111111111111", "positions_angstrom": [[9.438, 1.567, 7.594], [3.667, 6.087, 7.754], [10.252, 8.343, 5.974], [7.912, 2.169, 7.747], [0.241, 3.894, 8.875], [0.586, 8.193, 12.146], [7.162, 1.317, 14.788], [0.986, 3.529, 7.502], [6.335, 0.138, 7.509], [6.556, 5.245, 11.604], [4.65, 10.002, 10.79], [3.45, 8.221, 9.277], [4.907, 9.695, 5.617], [4.059, 2.029, 11.138], [9.073, 8.654, 8.473], [2.82, 2.876, 13.277], [10.438, 5.452, 12.81], [6.15, 1.052, 12.198], [0.418, 5.199, 11.253], [5.548, 7.454, 16.033], [2.066, 8.314, 11.618], [6.19, 6.713, 10.989], [7.32, 1.508, 13.175], [0.41, 6.965, 13.242], [9.973, 4.85, 9.938], [6.342, 1.71, 7.864], [2.511, 9.424, 8.687], [1.383, 8.343, 6.177], [0.039, 9.297, 13.33], [2.467, 2.821, 7.624], [5.47, 8.047, 7.557], [5.261, 2.635, 7.048], [7.652, 3.053, 12.804], [9.355, 0.16, 6.814], [1.267, 4.969, 6.828], [10.402, 2.577, 6.738], [9.43, 6.233, 9.214], [3.481, 10.419, 6.029], [10.253, 1.352, 8.988], [1.805, 10.375, 9.738], [5.367, 6.395, 9.628], [2.72, 5.62, 6.507], [8.113, 0.87, 16.034], [8.695, 4.041, 10.565], [5.973, 1.609, 9.488], [5.228, 7.483, 12.01], [2.768, 1.846, 12.048], [7.583, 8.795, 6.228], [6.082, 9.27, 6.693], [5.26, 0.988, 10.831], [2.86, 10.112, 14.226], [8.975, 7.679, 9.777], [2.229, 6.995, 5.743], [10.383, 0.345, 11.388], [9.071, 9.065, 6.885], [2.196, 9.582, 5.458], [1.534, 2.151, 11.002], [1.453, 8.596, 7.783], [3.56, 4.339, 5.841], [7.524, 7.553, 10.501], [3.37, 10.364, 7.669], [10.021, 8.126, 10.94], [4.518, 7.212, 8.566], [3.714, 2.834, 6.528], [1.534, 10.103, 15.239], [8.824, 5.436, 12.779], [10.062, 0.352, 12.95], [7.886, 4.407, 11.949], [2.555, 0.338, 12.758], [0.735, 0.984, 10.202], [8.881, 7.386, 15.917], [3.457, 1.497, 5.598], [0.28, 9.912, 21.515], [3.784, 2.138, 21.723], [8.951, 6.058, 19.663], [0.269, 3.41, 18.094], [5.601, 0.82, 19.439], [7.283, 0.666, 23.104], [5.548, 3.523, 19.844], [7.279, 9.912, 21.517], [3.728, 3.521, 18.061], [5.57, 6.056, 19.599], [2.016, 3.556, 19.94], [5.531, 7.072, 23.535], [7.282, 4.856, 19.416], [3.782, 0.664, 23.102], [0.133, 8.419, 15.519], [7.322, 10.159, 19.304], [2.047, 7.412, 18.107], [2.031, 8.503, 22.0], [9.032, 3.256, 22.019], [9.03, 4.63, 23.488], [2.033, 1.816, 23.539], [9.008, 7.43, 18.18], [5.532, 8.502, 21.999], [0.325, 10.136, 19.29], [2.014, 2.309, 18.318], [5.552, 2.372, 18.102], [5.447, 7.54, 18.165], [3.778, 4.959, 19.449], [3.808, 10.183, 19.357], [7.28, 5.922, 23.114], [3.781, 5.923, 23.113], [5.489, 8.823, 19.851], [9.03, 7.071, 23.534], [5.53, 9.877, 23.466], [6.874, 5.193, 14.984], [2.029, 4.63, 23.488], [5.532, 3.254, 22.02], [3.768, 8.794, 17.922], [0.259, 6.291, 17.921], [3.757, 1.109, 17.673], [0.281, 5.922, 23.112], [2.038, 6.042, 19.666], [3.779, 4.662, 21.534], [0.282, 0.666, 23.102], [9.136, 8.814, 19.786], [9.263, 2.004, 16.41], [2.079, 0.825, 19.718], [0.28, 4.664, 21.533], [5.531, 4.631, 23.488], [7.282, 4.664, 21.533], [0.755, 0.772, 17.638], [0.282, 2.141, 21.724], [9.034, 9.875, 23.467], [2.03, 7.072, 23.533], [4.08, 0.403, 14.872], [3.781, 7.386, 21.718], [0.28, 7.385, 21.716], [9.032, 8.501, 22.0], [9.013, 3.564, 19.919], [9.048, 0.829, 19.208], [2.033, 3.255, 22.019], [9.032, 1.814, 23.541], [7.281, 7.385, 21.716], [7.283, 2.14, 21.725], [7.291, 6.182, 17.671], [1.95, 7.518, 15.96], [0.263, 4.917, 19.458], [5.534, 1.815, 23.542], [2.032, 9.877, 23.468], [1.923, 8.766, 19.731], [5.114, 2.929, 15.986], [3.776, 9.911, 21.514], [7.282, 8.659, 18.007], [5.235, 4.572, 15.171], [1.33, 3.046, 14.25], [1.838, 2.328, 15.909], [3.865, 8.666, 11.804], [0.175, 8.75, 17.587], [3.764, 5.478, 14.785], [3.684, 1.795, 15.873], [7.353, 3.352, 18.009], [0.336, 0.972, 15.906], [9.09, 2.501, 18.278], [3.445, 8.616, 13.871], [0.427, 4.509, 13.985], [0.171, 1.47, 13.999], [7.096, 0.744, 17.315], [3.76, 6.293, 17.839], [7.202, 6.607, 15.892], [8.483, 0.431, 12.91], [9.331, 10.226, 15.679], [3.762, 7.236, 15.205]]}, "structure_after_r2SCAN": {"cell_angstrom": [10.5, 10.5, 29.0], "elements": "Si O O O O Si O Si O O O O O O O O Si O O O O Si Si O Si Si Si Si O O O O O O O O O Si O O O Si Si O O O Si O Si Si Si Si O O Si O O O O O O O Si Si O O Si Si O Si O O O O O O O Hf O O O O O O Hf Hf Hf Hf Hf Hf Hf O O Hf Hf Hf Hf Hf Hf Hf Hf Hf Hf O O O O O Hf O O O Hf O O Hf O O O O O O O O O O O O O Hf O O Hf O O O O O Hf O O O O O O Ga Ga O Ga O O Ga O Al Ga O O O O O Al O O Ga", "tags": "00000110011001011111111110001000100000011011111001110100100101001111111022111212111212111222212111111221221221112122111222122212221122221112211211111111111111111111", "positions_angstrom": [[9.438, 1.567, 7.594], [3.667, 6.087, 7.754], [10.252, 8.343, 5.974], [7.912, 2.169, 7.747], [0.241, 3.894, 8.875], [0.59, 8.39, 12.094], [7.183, 1.513, 14.697], [0.986, 3.529, 7.502], [6.335, 0.138, 7.509], [6.529, 5.336, 11.6], [4.638, 10.139, 10.755], [3.45, 8.221, 9.277], [4.907, 9.695, 5.617], [4.116, 2.216, 11.003], [9.073, 8.654, 8.473], [2.822, 3.258, 13.006], [10.43, 5.658, 12.747], [6.142, 1.206, 12.162], [0.449, 5.271, 11.23], [5.645, 7.92, 15.83], [2.077, 8.506, 11.599], [6.182, 6.795, 10.968], [7.327, 1.693, 13.098], [0.425, 7.158, 13.167], [9.999, 4.871, 9.934], [6.342, 1.71, 7.864], [2.511, 9.424, 8.687], [1.383, 8.343, 6.177], [0.051, 9.508, 13.291], [2.467, 2.821, 7.624], [5.47, 8.047, 7.557], [5.261, 2.635, 7.048], [7.637, 3.249, 12.809], [9.355, 0.16, 6.814], [1.267, 4.969, 6.828], [10.402, 2.577, 6.738], [9.43, 6.233, 9.214], [3.481, 10.419, 6.029], [10.253, 1.352, 8.988], [1.845, 10.426, 9.708], [5.379, 6.411, 9.62], [2.72, 5.62, 6.507], [8.215, 1.265, 15.911], [8.714, 4.088, 10.572], [6.032, 1.658, 9.47], [5.23, 7.614, 11.953], [2.794, 2.122, 11.872], [7.583, 8.795, 6.228], [6.082, 9.27, 6.693], [5.272, 1.11, 10.792], [2.943, 10.475, 14.094], [8.986, 7.692, 9.769], [2.229, 6.995, 5.743], [10.495, 0.452, 11.358], [9.071, 9.065, 6.885], [2.196, 9.582, 5.458], [1.573, 2.318, 10.803], [1.453, 8.596, 7.783], [3.56, 4.339, 5.841], [7.532, 7.598, 10.482], [3.37, 10.364, 7.669], [10.024, 8.228, 10.902], [4.518, 7.212, 8.566], [3.714, 2.834, 6.528], [1.62, 10.477, 15.099], [8.821, 5.665, 12.647], [10.103, 0.579, 12.888], [7.894, 4.557, 11.913], [2.577, 0.66, 12.638], [0.803, 1.06, 10.139], [8.948, 7.842, 15.746], [3.457, 1.497, 5.598], [0.372, 10.531, 21.288], [3.876, 2.757, 21.496], [9.037, 6.621, 19.469], [0.36, 3.934, 17.854], [5.68, 1.404, 19.255], [7.375, 1.284, 22.877], [5.633, 4.113, 19.611], [7.37, 10.53, 21.29], [3.832, 4.061, 17.816], [5.653, 6.635, 19.39], [2.111, 4.142, 19.69], [5.622, 7.691, 23.308], [7.367, 5.413, 19.192], [3.874, 1.283, 22.876], [0.232, 8.782, 15.386], [7.405, 10.718, 19.096], [2.139, 7.964, 17.935], [2.123, 9.122, 21.773], [9.124, 3.875, 21.792], [9.121, 5.249, 23.262], [2.124, 2.434, 23.312], [9.083, 7.974, 18.001], [5.623, 9.121, 21.772], [0.411, 10.695, 19.096], [2.11, 2.852, 18.088], [5.648, 2.911, 17.898], [5.538, 8.096, 17.961], [3.871, 5.51, 19.209], [3.891, 10.75, 19.139], [7.372, 6.541, 22.887], [3.872, 6.542, 22.886], [5.586, 9.411, 19.625], [9.122, 7.69, 23.308], [5.622, 10.496, 23.24], [6.969, 5.642, 14.815], [2.121, 5.249, 23.261], [5.624, 3.873, 21.793], [3.854, 9.334, 17.715], [0.338, 6.817, 17.7], [3.856, 1.624, 17.468], [0.372, 6.54, 22.886], [2.129, 6.615, 19.455], [3.871, 5.281, 21.307], [0.374, 1.284, 22.876], [9.215, 9.39, 19.577], [9.341, 2.442, 16.198], [2.176, 1.416, 19.517], [0.372, 5.282, 21.306], [5.623, 5.249, 23.261], [7.373, 5.283, 21.306], [0.863, 1.276, 17.45], [0.373, 2.76, 21.497], [9.126, 10.494, 23.241], [2.122, 7.69, 23.306], [4.165, 0.796, 14.694], [3.873, 8.005, 21.491], [0.372, 8.004, 21.489], [9.123, 9.12, 21.773], [9.108, 4.137, 19.679], [9.152, 1.398, 19.012], [2.125, 3.873, 21.792], [9.124, 2.433, 23.314], [7.373, 8.004, 21.49], [7.375, 2.759, 21.498], [7.373, 6.704, 17.484], [2.051, 7.925, 15.79], [0.353, 5.461, 19.218], [5.626, 2.434, 23.315], [2.124, 10.496, 23.241], [2.032, 9.355, 19.531], [5.227, 3.348, 15.743], [3.868, 10.53, 21.288], [7.367, 9.195, 17.804], [5.344, 4.988, 14.93], [1.386, 3.365, 14.05], [1.951, 2.716, 15.695], [3.884, 8.816, 11.775], [0.284, 9.251, 17.424], [3.849, 5.872, 14.613], [3.797, 2.212, 15.662], [7.442, 3.889, 17.785], [0.421, 1.362, 15.736], [9.177, 3.043, 18.041], [3.546, 8.982, 13.754], [0.339, 4.747, 13.98], [0.229, 1.766, 13.836], [7.204, 1.252, 17.202], [3.849, 6.832, 17.606], [7.284, 7.066, 15.708], [8.529, 0.678, 12.784], [9.428, 10.636, 15.568], [3.856, 7.608, 15.092]]}, "run_times": ["melt and quench of 2 cells with the learned potential PET-MAD, 64 runs (164 atoms): 2,758 to 4,999 s each on 4 vCPUs (AMD EPYC, Intel Xeon).", "r²SCAN relaxation, 128 runs (164 atoms): 114 to 558 s each on 16 vCPUs (AMD EPYC, Intel Xeon).", "HSE06 single point, 4 runs (164 atoms): 427 to 525 s each on 16 vCPUs (AMD EPYC)."]}